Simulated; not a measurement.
{"material": "TiN(001) on N-ended TaN(0001) (tungsten carbide structure)", "family": "metal films on conducting carbides and nitrides", "design": {"metal": "TiN(001)", "substrate": "theta-TaN(0001):N"}, "interface": "TiN(001) on N-ended TaN(0001) (tungsten carbide structure)", "metal_structure": "rock salt", "model": "A clean film on a clean face, at 0 K. It is strained to a common cell with at least six of its atoms to a layer, and never to a smaller one or a multiple of that, even where the two lattices match, so it usually meets the face at many different sites. The work of adhesion is the work to part them, or twice the metal's surface energy if that is less. The contact angle follows from it by the Young–Dupré equation.", "method": "r²SCAN+rVV10 with PAW at 450 eV, in the DFT code. The learned potential PET-MAD searched for the face's reconstruction and the film's placing, and DFT relaxed the lowest that it found, with the ceramic's lower half held and the film's outer layers rigid. There is no dipole correction. Each material's crystal and surface energy, and an insulator's band edges, were calculated once beforehand, and aren't among this design's timed runs.", "check_against_measurements": {"summary": "The work of adhesion was compared with published wetting, mostly read at second hand (Samsonov 1980, Xiao 1996, Nicholas 1998, Frage 2002, and others). Nearly all is of liquid drops, whose works were divided by 0.78, the median ratio of the liquids' measured tensions to the calculated surface energies. Only six pairs on these crystals were scored, too few for a verdict. Changes between Ag, Cu, Co and Ni on TiN were 0.89 J/m² off, against 1.68 for predicting none. The one change of substrate was 2.7 J/m² off, against a single doubtful angle for Co on ZrN, so the least change is supported only for a change of metal. On TiN and TiC, Ag, Cu, Co and Sn came out 0.5 to 1.2 J/m² too high. Pairs that reacted in the laboratory or were disputed were left out, though some are allowed here, such as Co on TiC. The angle was not scored, and the height is unchecked. Those six are all on the rock salt structure. Two that were found later, Cu on Mo₂C and Ag on Ti₂SnC, were missed by 0.1 and 0.2 J/m². The second was calculated to wet fully, so its value is just twice silver's surface energy. The other structures are unchecked, as are films of Sb, Bi and compounds.", "properties": {"work of adhesion": {"bar": "missed, with an error in a change of 1.30 J/m² where at most 0.45 was allowed, on 4 independent changes where 8 were needed", "least_change_taken_as_resolved": "1.5 J/m²"}}}, "warnings": ["This face's ending names its highest atoms, or an ionic crystal's highest cation, which needn't make up its whole outer plane.", "The film is perfectly ordered, and none of its elements is let gather at a face. Its contact angle is only formal."], "caution": "Some of these results are doubtful; see the notes after them.", "work_of_adhesion_J_per_m2": 3.56, "work_to_part_J_per_m2": 3.64, "work_to_part_before_sides_relax_J_per_m2": 8.73, "work_to_part_by_PET_MAD_J_per_m2": 2.34, "given_back_as_sides_relax_J_per_m2": {"film": 3.67, "ceramic": 1.41}, "contact_angle_degrees": 0, "metal_surface_energy_J_per_m2": 1.78, "ceramic_surface_energy_mean_of_both_faces_J_per_m2": 4.51, "first_layer_above_highest_ceramic_atom_angstrom": 1.91, "first_layer_to_nearest_ceramic_atom": {"N–Ta": {"least_angstrom": 3.61, "mean_angstrom": 3.73, "film_atoms": 10, "film_atoms_near_the_least": 10, "near_means_within_angstrom": 0.35}, "N–N": {"least_angstrom": 2.42, "mean_angstrom": 2.6, "film_atoms": 10, "film_atoms_near_the_least": 10, "near_means_within_angstrom": 0.35}, "Ti–Ta": {"least_angstrom": 2.88, "mean_angstrom": 3.12, "film_atoms": 10, "film_atoms_near_the_least": 6, "near_means_within_angstrom": 0.35}, "Ti–N": {"least_angstrom": 1.91, "mean_angstrom": 1.96, "film_atoms": 10, "film_atoms_near_the_least": 10, "near_means_within_angstrom": 0.35}}, "in_the_top_angstrom_of_a_cell_of_the_bare_face": "1 N", "area_angstrom2": 89.2, "film_principal_strains": [0.0538, -0.0516], "angle_as_laid_between_film_shortest_in_plane_bond_and_face_shortest_repeat_degrees": 0.0, "k_mesh": [3, 3, 1], "crystals": ["TaN is indexed in P-6m2, with a = 2.930 Å, c = 2.880 Å, as DFT relaxed it. It started from the Crystallography Open Database's entry 1538016, which PET-MAD relaxed first."], "structure_relaxed_by_PET_MAD": {"cell_angstrom": [[-4.395, 7.612, 0.0], [-10.254, -2.537, 0.0], [0.0, 0.0, 26.65]], "elements": ["Ta", "Ta", "Ta", "Ta", "Ta", "Ta", "Ta", "Ta", "Ta", "Ta", "Ta", "Ta", "N", "N", "N", "N", "N", "N", "N", "N", "N", "N", "N", "N", "Ta", "Ta", "Ta", "Ta", "Ta", "Ta", "Ta", "Ta", "Ta", "Ta", "Ta", "Ta", "N", "N", "N", "N", "N", "N", "N", "N", "N", "N", "N", "N", "Ta", "Ta", "Ta", "Ta", "Ta", "Ta", "Ta", "Ta", "Ta", "Ta", "Ta", "Ta", "N", "N", "N", "N", "N", "N", "N", "N", "N", "N", "N", "N", "Ti", "Ti", "Ti", "Ti", "Ti", "Ti", "Ti", "Ti", "Ti", "Ti", "N", "N", "N", "N", "N", "N", "N", "N", "N", "N", "Ti", "Ti", "Ti", "Ti", "Ti", "Ti", "Ti", "Ti", "Ti", "Ti", "N", "N", "N", "N", "N", "N", "N", "N", "N", "N", "Ti", "Ti", "Ti", "Ti", "Ti", "Ti", "Ti", "Ti", "Ti", "Ti", "N", "N", "N", "N", "N", "N", "N", "N", "N", "N", "Ti", "Ti", "Ti", "Ti", "Ti", "Ti", "Ti", "Ti", "Ti", "Ti", "N", "N", "N", "N", "N", "N", "N", "N", "N", "N"], "positions_angstrom": [[-14.645, 5.072, 5.5], [-2.925, -0.003, 5.5], [-5.855, -0.003, 5.5], [-8.785, -0.003, 5.5], [-11.715, -0.003, 5.5], [-4.39, 2.534, 5.5], [-7.32, 2.534, 5.5], [-10.25, 2.534, 5.5], [-13.18, 2.534, 5.5], [-5.855, 5.072, 5.5], [-8.785, 5.072, 5.5], [-11.715, 5.072, 5.5], [-2.93, 1.692, 6.962], [-5.86, 1.692, 6.962], [-8.79, 1.692, 6.962], [-11.72, 1.692, 6.962], [-4.395, 4.23, 6.962], [-7.325, 4.23, 6.962], [-10.255, 4.23, 6.962], [-13.185, 4.23, 6.962], [-5.86, 6.767, 6.962], [-4.395, -0.845, 6.962], [-7.325, -0.845, 6.962], [-10.255, -0.845, 6.962], [0.0, 0.0, 8.377], [-2.93, 0.0, 8.377], [-5.86, -0.0, 8.377], [-8.79, 0.0, 8.377], [-1.465, 2.537, 8.377], [-4.395, 2.537, 8.377], [-7.325, 2.537, 8.377], [-10.254, 2.537, 8.377], [-2.93, 5.075, 8.377], [-5.86, 5.075, 8.377], [-8.79, 5.075, 8.377], [-11.719, 5.075, 8.377], [-2.935, 1.686, 9.767], [-5.861, 1.703, 9.772], [-8.785, 1.707, 9.783], [-11.716, 1.694, 9.791], [-4.39, 4.236, 9.803], [-7.318, 4.243, 9.801], [-10.246, 4.227, 9.793], [-13.194, 4.22, 9.796], [-5.854, 6.766, 9.794], [-4.403, -0.852, 9.772], [-7.336, -0.85, 9.759], [-10.257, -0.849, 9.786], [-10.26, -2.517, 11.318], [-2.96, -0.018, 11.254], [-5.905, 0.011, 11.224], [-8.785, 0.03, 11.24], [-11.718, -0.013, 11.251], [-4.403, 2.544, 11.281], [-7.294, 2.567, 11.28], [-10.214, 2.541, 11.294], [-13.167, 2.523, 11.338], [-5.842, 5.087, 11.333], [-8.795, 5.086, 11.314], [-11.745, 5.041, 11.259], [-2.94, 1.637, 12.483], [-5.866, 1.654, 12.565], [-8.672, 1.711, 12.54], [-11.631, 1.653, 12.53], [-4.354, 4.187, 12.584], [-7.306, 4.262, 12.573], [-10.276, 4.235, 12.592], [-13.205, 4.223, 12.569], [-5.895, 6.815, 12.525], [-4.531, -0.792, 12.543], [-7.414, -0.896, 12.516], [-10.24, -0.722, 12.552], [-5.949, 7.354, 14.386], [-4.225, 3.905, 14.571], [-4.331, 0.895, 13.747], [-7.142, 4.76, 14.477], [-7.4, 1.944, 14.175], [-8.948, -0.522, 14.089], [-10.5, 6.048, 13.749], [-10.464, 3.104, 14.302], [-1.436, 3.051, 14.149], [-3.085, 6.591, 14.536], [-5.087, 5.703, 14.865], [-3.076, 2.1, 14.861], [-7.799, 6.747, 14.817], [-5.971, 3.089, 14.86], [-6.746, 0.171, 14.756], [-11.594, 4.841, 14.861], [-8.704, 3.714, 14.858], [-9.797, 1.071, 14.82], [0.144, 0.7, 14.888], [-2.255, 4.761, 14.856], [0.022, 0.87, 16.894], [-2.188, 4.692, 16.906], [-2.96, 1.924, 16.822], [-5.138, 5.714, 16.941], [-5.9, 2.913, 16.909], [-6.613, 0.129, 16.731], [-8.073, 6.74, 16.752], [-8.8, 3.908, 16.896], [-9.548, 1.115, 16.84], [-11.676, 4.941, 16.9], [-6.222, 7.628, 16.918], [-4.06, 3.816, 16.893], [-4.787, 1.005, 16.931], [-6.991, 4.838, 16.887], [-7.705, 1.992, 16.908], [-8.417, -0.766, 16.938], [-9.873, 5.847, 16.931], [-10.615, 3.026, 16.897], [-1.125, 2.772, 16.943], [-3.267, 6.587, 16.907], [-6.231, 7.606, 19.037], [-4.034, 3.8, 19.037], [-4.766, 1.009, 19.037], [-6.964, 4.815, 19.037], [-7.696, 2.024, 19.037], [-8.428, -0.767, 19.037], [-9.893, 5.83, 19.037], [-10.626, 3.039, 19.037], [-1.104, 2.785, 19.037], [-3.301, 6.591, 19.037], [-5.132, 5.703, 19.037], [-2.935, 1.897, 19.037], [-8.062, 6.718, 19.037], [-5.865, 2.912, 19.037], [-6.597, 0.121, 19.037], [-11.725, 4.942, 19.037], [-8.795, 3.927, 19.037], [-9.527, 1.136, 19.037], [-0.005, 0.882, 19.037], [-2.203, 4.688, 19.037], [-0.005, 0.882, 21.15], [-2.203, 4.688, 21.15], [-2.935, 1.897, 21.15], [-5.132, 5.703, 21.15], [-5.865, 2.912, 21.15], [-6.597, 0.121, 21.15], [-8.062, 6.718, 21.15], [-8.795, 3.927, 21.15], [-9.527, 1.136, 21.15], [-11.725, 4.942, 21.15], [-6.231, 7.606, 21.15], [-4.034, 3.8, 21.15], [-4.766, 1.009, 21.15], [-6.964, 4.815, 21.15], [-7.696, 2.024, 21.15], [-8.428, -0.767, 21.15], [-9.893, 5.83, 21.15], [-10.626, 3.039, 21.15], [-1.104, 2.785, 21.15], [-3.301, 6.591, 21.15]]}, "structure_relaxed_by_DFT": {"cell_angstrom": [[-4.395, 7.612, 0.0], [-10.254, -2.537, 0.0], [0.0, 0.0, 26.65]], "elements": ["Ta", "Ta", "Ta", "Ta", "Ta", "Ta", "Ta", "Ta", "Ta", "Ta", "Ta", "Ta", "N", "N", "N", "N", "N", "N", "N", "N", "N", "N", "N", "N", "Ta", "Ta", "Ta", "Ta", "Ta", "Ta", "Ta", "Ta", "Ta", "Ta", "Ta", "Ta", "N", "N", "N", "N", "N", "N", "N", "N", "N", "N", "N", "N", "Ta", "Ta", "Ta", "Ta", "Ta", "Ta", "Ta", "Ta", "Ta", "Ta", "Ta", "Ta", "N", "N", "N", "N", "N", "N", "N", "N", "N", "N", "N", "N", "Ti", "Ti", "Ti", "Ti", "Ti", "Ti", "Ti", "Ti", "Ti", "Ti", "N", "N", "N", "N", "N", "N", "N", "N", "N", "N", "Ti", "Ti", "Ti", "Ti", "Ti", "Ti", "Ti", "Ti", "Ti", "Ti", "N", "N", "N", "N", "N", "N", "N", "N", "N", "N", "Ti", "Ti", "Ti", "Ti", "Ti", "Ti", "Ti", "Ti", "Ti", "Ti", "N", "N", "N", "N", "N", "N", "N", "N", "N", "N", "Ti", "Ti", "Ti", "Ti", "Ti", "Ti", "Ti", "Ti", "Ti", "Ti", "N", "N", "N", "N", "N", "N", "N", "N", "N", "N"], "positions_angstrom": [[-14.645, 5.072, 5.5], [-2.925, -0.003, 5.5], [-5.855, -0.003, 5.5], [-8.785, -0.003, 5.5], [-11.715, -0.003, 5.5], [-4.39, 2.534, 5.5], [-7.32, 2.534, 5.5], [-10.25, 2.534, 5.5], [-13.18, 2.534, 5.5], [-5.855, 5.072, 5.5], [-8.785, 5.072, 5.5], [-11.715, 5.072, 5.5], [-2.93, 1.692, 6.962], [-5.86, 1.692, 6.962], [-8.79, 1.692, 6.962], [-11.72, 1.692, 6.962], [-4.395, 4.23, 6.962], [-7.325, 4.23, 6.962], [-10.255, 4.23, 6.962], [-13.185, 4.23, 6.962], [-5.86, 6.767, 6.962], [-4.395, -0.845, 6.962], [-7.325, -0.845, 6.962], [-10.255, -0.845, 6.962], [0.0, 0.0, 8.377], [-2.93, 0.0, 8.377], [-5.86, 0.0, 8.377], [-8.79, 0.0, 8.377], [-1.465, 2.537, 8.377], [-4.395, 2.537, 8.377], [-7.325, 2.537, 8.377], [-10.254, 2.537, 8.377], [-2.93, 5.075, 8.377], [-5.86, 5.075, 8.377], [-8.79, 5.075, 8.377], [-11.719, 5.075, 8.377], [-2.935, 1.685, 9.776], [-5.853, 1.693, 9.778], [-8.783, 1.704, 9.792], [-11.712, 1.694, 9.802], [-4.39, 4.234, 9.809], [-7.323, 4.239, 9.808], [-10.246, 4.232, 9.793], [-13.2, 4.219, 9.808], [-5.853, 6.768, 9.807], [-4.406, -0.845, 9.778], [-7.333, -0.857, 9.769], [-10.253, -0.846, 9.8], [-10.262, -2.523, 11.321], [-2.943, -0.021, 11.252], [-5.902, 0.006, 11.218], [-8.783, 0.021, 11.247], [-11.708, 0.001, 11.26], [-4.394, 2.55, 11.268], [-7.288, 2.552, 11.268], [-10.22, 2.546, 11.281], [-13.168, 2.522, 11.319], [-5.843, 5.082, 11.308], [-8.791, 5.083, 11.299], [-11.75, 5.033, 11.239], [-2.943, 1.646, 12.464], [-5.852, 1.658, 12.548], [-8.679, 1.729, 12.527], [-11.628, 1.667, 12.558], [-4.38, 4.206, 12.578], [-7.313, 4.242, 12.562], [-10.277, 4.228, 12.581], [-13.191, 4.226, 12.576], [-5.898, 6.776, 12.549], [-4.5, -0.796, 12.536], [-7.405, -0.909, 12.501], [-10.229, -0.718, 12.583], [-6.004, 7.363, 14.366], [-4.178, 3.849, 14.456], [-4.35, 0.89, 13.635], [-7.019, 4.738, 14.39], [-7.609, 1.975, 14.168], [-8.859, -0.631, 14.093], [-10.466, 5.98, 13.659], [-10.555, 3.057, 14.242], [-1.32, 2.952, 14.106], [-3.176, 6.518, 14.454], [-5.084, 5.66, 14.86], [-3.004, 2.021, 14.85], [-7.806, 6.656, 14.814], [-5.958, 3.034, 14.856], [-6.882, 0.154, 14.737], [-11.624, 4.822, 14.842], [-8.709, 3.666, 14.844], [-9.724, 1.047, 14.8], [0.096, 0.696, 14.9], [-2.24, 4.713, 14.866], [0.013, 0.837, 16.836], [-2.2, 4.65, 16.842], [-2.959, 1.873, 16.74], [-5.129, 5.658, 16.891], [-5.88, 2.852, 16.793], [-6.635, 0.094, 16.605], [-8.075, 6.696, 16.677], [-8.791, 3.871, 16.754], [-9.559, 1.087, 16.792], [-11.674, 4.9, 16.8], [-6.222, 7.575, 16.906], [-4.054, 3.767, 16.886], [-4.79, 0.962, 16.91], [-6.978, 4.786, 16.89], [-7.706, 1.953, 16.894], [-8.424, -0.806, 16.926], [-9.878, 5.802, 16.922], [-10.617, 2.989, 16.884], [-1.124, 2.735, 16.926], [-3.274, 6.547, 16.899], [-6.233, 7.567, 19.009], [-4.036, 3.761, 19.009], [-4.768, 0.97, 19.009], [-6.966, 4.776, 19.009], [-7.698, 1.985, 19.009], [-8.43, -0.806, 19.009], [-9.895, 5.791, 19.009], [-10.628, 3.0, 19.009], [-1.106, 2.746, 19.009], [-3.303, 6.552, 19.009], [-5.134, 5.664, 19.009], [-2.937, 1.858, 19.009], [-8.064, 6.679, 19.009], [-5.867, 2.873, 19.009], [-6.599, 0.082, 19.009], [-11.726, 4.903, 19.009], [-8.797, 3.888, 19.009], [-9.529, 1.097, 19.009], [-0.007, 0.843, 19.009], [-2.204, 4.649, 19.009], [-0.007, 0.843, 21.121], [-2.204, 4.649, 21.121], [-2.937, 1.858, 21.121], [-5.134, 5.664, 21.121], [-5.867, 2.873, 21.121], [-6.599, 0.082, 21.121], [-8.064, 6.679, 21.121], [-8.797, 3.888, 21.121], [-9.529, 1.097, 21.121], [-11.726, 4.903, 21.121], [-6.233, 7.567, 21.121], [-4.036, 3.761, 21.121], [-4.768, 0.97, 21.121], [-6.966, 4.776, 21.121], [-7.698, 1.985, 21.121], [-8.43, -0.806, 21.121], [-9.895, 5.791, 21.121], [-10.628, 3.0, 21.121], [-1.106, 2.746, 21.121], [-3.303, 6.552, 21.121]]}, "work_of_adhesion_is_capped": "The calculated work to part is larger than the metal's own work of cohesion, so the work of adhesion is the latter. The work to part is the interface's, and a margin of under about 0.1 J/m² doesn't settle which would break first.", "notes_on_the_results": {"warnings": ["The first layer has been pulled out of shape. For 4 of its 10 Ti, the nearest atom of the film's other layers is 2.83 to 3.32 Å away, against 2.11 Å as it was laid. Parting the film just behind that layer wasn't calculated.", "The ceramic's top, from which the height is taken, is at its highest N, and 0.20 Å above the bare face's. Of the atoms in its outer 1 Å, 11 of 12 N have risen by 0.12 to 0.20 Å. The rest have kept their heights within 0.1 Å."]}, "run_times": ["search of a film's placings with PET-MAD (152 atoms): 173 s on 16 vCPUs (AMD EPYC).", "r²SCAN+rVV10 relaxation of a slab, 6 runs (72 to 152 atoms): 43 to 1,066 s each on 16 vCPUs (AMD EPYC, Intel Xeon)."]}